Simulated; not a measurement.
{"formula": "Ti4TaNb", "space_group": "P-1", "property": "magnetic ground state among collinear orders", "method": {"name": "r²SCAN", "program": "dft", "known_error": "On metals with no moment on V to Ni or in an f shell in our tests, it told rightly whether a magnet has a net moment or is an antiferromagnet in 4 of 7, gave moments to 7 of 18 that have no magnetic order, and made weak magnets' moments several times too large. Its competing phases and elements may have used any of our builds. Put on one zero, their energies agreed within 0.13 meV per atom in nine of ten, but about one magnetic run in fifty ended in another state."}, "notes": ["The values leave out spin–orbit coupling."], "values": {"magnetic_order": "none", "kind_of_order_is_decided_in_this_method": true, "net_moment_μB_per_formula_unit": 0.0}, "structure": {"cell": {"a": 4.751, "b": 7.134, "c": 7.268, "alpha": 65.38, "beta": 71.85, "gamma": 73.74}, "sites": [["Ti", "2i", 0.0863, 0.2898, 0.1246], ["Ti", "2i", 0.0868, 0.8657, 0.3923], ["Ti", "2i", 0.2331, 0.4432, 0.624], ["Ti", "2i", 0.3398, 0.6302, 0.1222], ["Ta", "2i", 0.4932, 0.7911, 0.6432], ["Nb", "2i", 0.2976, 0.041, 0.875]], "relaxed_in": "r²SCAN", "starting_structure": "a calculated one from the Alexandria database"}, "ground_state": {"method": "r²SCAN", "program": "dft", "energy_above_hull_meV_per_atom": 80}, "notes_on_the_results": {"notes": ["No lower state came from starting with parallel or opposed spins."]}}